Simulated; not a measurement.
{"material": "amorphous Ti₀.₆Zr₀.₄O₂ on GaN", "family": "amorphous insulators on GaN and silicon carbide", "design": {"channel": "GaN", "host": "Ti", "guest": "Zr", "share": 0.4, "nitrogen": 0}, "what": "one cell of amorphous Ti₀.₆Zr₀.₄O₂", "formula": "Ti21Zr14O70", "method": "Quenched from the melt with the learned potential PET-MAD, which also gave the vibrations, and relaxed with its cell in r²SCAN (our DFT code). The gap with vibrations is from one snapshot, so its difference from the gap at rest is noisy. A gap is at Γ. It passes over one filled level for every 20 anions, and up to as many empty ones that are spread over fewer than ten atoms. The optical permittivity is from r²SCAN in VASP.", "check_against_measurements": {"summary": "Barriers for holes were compared with 18 photoemission values from three groups, mostly of simple oxides on GaN. A change of insulator within one group's values was 0.63 eV off, against 1.03 eV for predicting no change, but among the metal oxides alone it was hardly better than predicting no change. Barriers for electrons failed the same check (1.6 eV off, no better than no change), and oxynitrides, the interface's own dipole and the other properties are unchecked.", "properties": {"barrier for holes": {"bar": "missed, with an error in a change of 0.63 eV, where 0.5 was allowed and predicting no change gives 1.03", "least_change_taken_as_resolved": "0.65 eV"}}, "failed": {"barrier for electrons": "an error in a change of 1.63 eV, against a bar of 0.50 and 1.60 for predicting no change"}}, "known_limit": "Against 12 measured cases on GaN and SiC, ten of this method's conduction edges were within about 0.8 eV, as often high as low. MgO's was about 3 eV too low, and that of an oxide of Al and Ti 1.5 eV too high. So a change in the barrier for electrons between insulators was no better than predicting none.", "caveats": ["By our own rule, a cell is partly crystallised if its cations' strongest Bragg peak is over half a perfect crystal's. Glassy ones have 0.15 to 0.4 of it, and some lie between.", "The hybrid's gaps of these glasses can miss those of real films by about 2 eV either way. Silica's is 9.9 eV against a measured 8.9 (Afanas'ev and Stesmans, 2000), and MgO's barriers on GaN are 2.3 eV for holes and 0.1 for electrons, against a measured 1.2 and 2.8 (Supardan and colleagues, 2019)."], "quench_ps": 14.4, "partly_crystallised": false, "density_g_cm3": 4.09, "optical_permittivity_zz": 4.686, "gap_ev": {"r2scan": 3.517, "hse06": 4.595, "dielectric_dependent_pbe0": 5.008, "dielectric_dependent_pbe0_with_vibrations": 4.848}, "cations": {"Ti": {"anions_around": 5.333, "median_bond_angstrom": 1.922}, "Zr": {"anions_around": 6.429, "median_bond_angstrom": 2.117}}, "largest_force_left_ev_angstrom": 0.064, "structure_from_learned_potential": {"lattice_angstrom": [[11.156, 0.0, 0.0], [0.0, 11.156, 0.0], [0.0, 0.0, 11.156]], "sites_fractional": [["O", 0.4668, 0.7216, 0.3183], ["O", 0.1506, 0.326, 0.6047], ["O", 0.7179, 0.7484, 0.6432], ["O", 0.2563, 0.1902, 0.4568], ["O", 0.9814, 0.7199, 0.9101], ["O", 0.3754, 0.1849, 0.7884], ["O", 0.5426, 0.8869, 0.1832], ["Zr", 0.2687, 0.0814, 0.9377], ["Zr", 0.5607, 0.6813, 0.1515], ["O", 0.4947, 0.9321, 0.7562], ["Ti", 0.8136, 0.7806, 0.358], ["O", 0.2381, 0.816, 0.6711], ["O", 0.1802, 0.3637, 0.8426], ["Zr", 0.1337, 0.7181, 0.7901], ["Zr", 0.2484, 0.1546, 0.6333], ["O", 0.7322, 0.7474, 0.1922], ["Ti", 0.3933, 0.8612, 0.6237], ["O", 0.1032, 0.9433, 0.3437], ["O", 0.899, 0.8448, 0.4885], ["O", 0.7916, 0.8706, 0.0192], ["Ti", 0.2034, 0.2765, 0.1247], ["Ti", 0.9919, 0.1141, 0.7334], ["Ti", 0.608, 0.4738, 0.879], ["O", 0.2234, 0.6444, 0.9182], ["O", 0.539, 0.7929, 0.9782], ["O", 0.4289, 0.4691, 0.9028], ["Ti", 0.8501, 0.8608, 0.647], ["O", 0.9419, 0.7046, 0.2861], ["O", 0.714, 0.0708, 0.0846], ["O", 0.7044, 0.2161, 0.6597], ["Ti", 0.3978, 0.5764, 0.3592], ["O", 0.4836, 0.5141, 0.239], ["O", 0.7804, 0.4075, 0.5201], ["O", 0.6364, 0.0965, 0.8669], ["Zr", 0.9371, 0.7545, 0.0942], ["O", 0.3308, 0.2543, 0.0001], ["Ti", 0.1239, 0.9418, 0.185], ["O", 0.2685, 0.8987, 0.9516], ["O", 0.2637, 0.283, 0.2712], ["Ti", 0.3953, 0.8692, 0.0524], ["O", 0.5132, 0.8427, 0.4967], ["O", 0.7075, 0.6795, 0.4216], ["O", 0.1031, 0.0459, 0.5999], ["Zr", 0.1136, 0.874, 0.5105], ["Ti", 0.5913, 0.7065, 0.5364], ["Ti", 0.1921, 0.349, 0.4476], ["Ti", 0.0806, 0.6058, 0.3427], ["O", 0.8741, 0.033, 0.6316], ["O", 0.6319, 0.0249, 0.5642], ["O", 0.5709, 0.3431, 0.4016], ["Zr", 0.6028, 0.7902, 0.8075], ["O", 0.3414, 0.4207, 0.4446], ["Ti", 0.05, 0.4147, 0.7536], ["Zr", 0.2199, 0.6192, 0.0902], ["O", 0.5715, 0.3161, 0.9672], ["O", 0.5886, 0.5342, 0.0453], ["O", 0.1801, 0.0968, 0.0953], ["O", 0.1047, 0.5637, 0.7149], ["O", 0.8911, 0.4945, 0.7027], ["O", 0.3735, 0.0284, 0.6131], ["O", 0.3139, 0.9071, 0.2031], ["O", 0.8067, 0.4003, 0.2361], ["Zr", 0.4544, 0.4061, 0.0888], ["Ti", 0.7045, 0.9187, 0.1688], ["O", 0.6046, 0.4339, 0.6967], ["O", 0.9965, 0.8216, 0.6935], ["O", 0.2974, 0.8692, 0.4577], ["O", 0.9806, 0.4485, 0.9132], ["O", 0.123, 0.7774, 0.1286], ["O", 0.4573, 0.0528, 0.3528], ["Ti", 0.3371, 0.3506, 0.8377], ["Zr", 0.8637, 0.5817, 0.865], ["O", 0.3816, 0.7019, 0.1004], ["O", 0.9167, 0.0683, 0.8725], ["O", 0.2732, 0.4439, 0.0995], ["O", 0.1476, 0.1188, 0.8034], ["O", 0.4364, 0.0332, 0.0096], ["O", 0.3672, 0.413, 0.6862], ["Zr", 0.5637, 0.1548, 0.036], ["O", 0.0728, 0.4499, 0.3913], ["O", 0.4975, 0.2505, 0.185], ["Ti", 0.7726, 0.3766, 0.6823], ["O", 0.7761, 0.1915, 0.3995], ["Zr", 0.5363, 0.105, 0.6995], ["O", 0.0509, 0.5593, 0.158], ["O", 0.9437, 0.2685, 0.7142], ["O", 0.7536, 0.9003, 0.7954], ["O", 0.4968, 0.5676, 0.5031], ["O", 0.7597, 0.9355, 0.3168], ["Ti", 0.4127, 0.8959, 0.34], ["Ti", 0.7343, 0.3467, 0.3761], ["Zr", 0.9283, 0.4394, 0.1085], ["Ti", 0.7769, 0.0081, 0.9222], ["O", 0.9703, 0.9324, 0.1406], ["Ti", 0.4819, 0.4058, 0.5782], ["O", 0.6805, 0.624, 0.8489], ["O", 0.2445, 0.6093, 0.2979], ["O", 0.4851, 0.7213, 0.6848], ["O", 0.0986, 0.6971, 0.4716], ["O", 0.8414, 0.5902, 0.0455], ["Ti", 0.7572, 0.1143, 0.5424], ["O", 0.0481, 0.3061, 0.1213], ["Zr", 0.4262, 0.2245, 0.3665], ["O", 0.755, 0.4068, 0.8622], ["O", 0.4645, 0.2356, 0.568]]}, "structure_after_r2scan": {"lattice_angstrom": [[11.015, -0.002, 0.178], [-0.002, 11.241, 0.081], [0.178, 0.081, 11.158]], "sites_fractional": [["O", 0.4713, 0.7198, 0.3181], ["O", 0.1454, 0.3299, 0.607], ["O", 0.7149, 0.753, 0.6393], ["O", 0.2553, 0.1938, 0.4593], ["O", 0.981, 0.7173, 0.9102], ["O", 0.3785, 0.1831, 0.7933], ["O", 0.5458, 0.8864, 0.1819], ["Zr", 0.2674, 0.0813, 0.9396], ["Zr", 0.5642, 0.6818, 0.1472], ["O", 0.4944, 0.9302, 0.7556], ["Ti", 0.8144, 0.7824, 0.3608], ["O", 0.2371, 0.8191, 0.6711], ["O", 0.1773, 0.3605, 0.8451], ["Zr", 0.135, 0.7185, 0.7918], ["Zr", 0.256, 0.1606, 0.6368], ["O", 0.7397, 0.7501, 0.1936], ["Ti", 0.3943, 0.8639, 0.622], ["O", 0.1016, 0.9434, 0.3453], ["O", 0.9013, 0.8481, 0.4871], ["O", 0.7922, 0.871, 0.0169], ["Ti", 0.201, 0.2742, 0.1291], ["Ti", 0.9946, 0.1133, 0.7311], ["Ti", 0.6048, 0.4739, 0.874], ["O", 0.2303, 0.6508, 0.9175], ["O", 0.543, 0.7944, 0.9781], ["O", 0.4256, 0.4696, 0.9009], ["Ti", 0.8486, 0.863, 0.6456], ["O", 0.9432, 0.7021, 0.2904], ["O", 0.715, 0.0721, 0.0835], ["O", 0.7028, 0.2136, 0.6577], ["Ti", 0.3975, 0.5768, 0.3585], ["O", 0.4848, 0.5145, 0.2374], ["O", 0.7859, 0.405, 0.5183], ["O", 0.6343, 0.096, 0.8676], ["Zr", 0.9327, 0.7483, 0.0955], ["O", 0.3289, 0.2535, 0.0039], ["Ti", 0.1153, 0.9397, 0.1869], ["O", 0.2721, 0.902, 0.9529], ["O", 0.2638, 0.2847, 0.2727], ["Ti", 0.398, 0.8719, 0.054], ["O", 0.5164, 0.8427, 0.4939], ["O", 0.7107, 0.6758, 0.4234], ["O", 0.1096, 0.0479, 0.6021], ["Zr", 0.1137, 0.8763, 0.5141], ["Ti", 0.5882, 0.7045, 0.5357], ["Ti", 0.1896, 0.3514, 0.4468], ["Ti", 0.0796, 0.6093, 0.3481], ["O", 0.8783, 0.0343, 0.629], ["O", 0.6369, 0.0232, 0.5638], ["O", 0.5708, 0.3437, 0.4064], ["Zr", 0.6013, 0.7879, 0.8032], ["O", 0.3402, 0.4203, 0.4442], ["Ti", 0.0538, 0.4126, 0.747], ["Zr", 0.2208, 0.6218, 0.0898], ["O", 0.5692, 0.318, 0.965], ["O", 0.5849, 0.5363, 0.0384], ["O", 0.1733, 0.095, 0.0982], ["O", 0.1077, 0.5641, 0.7206], ["O", 0.8968, 0.4904, 0.6992], ["O", 0.3743, 0.029, 0.6153], ["O", 0.3137, 0.906, 0.2054], ["O", 0.8032, 0.4027, 0.235], ["Zr", 0.4524, 0.4084, 0.0886], ["Ti", 0.7105, 0.9219, 0.1713], ["O", 0.6039, 0.4307, 0.6928], ["O", 0.9962, 0.8214, 0.6912], ["O", 0.299, 0.8723, 0.4583], ["O", 0.9756, 0.4446, 0.9151], ["O", 0.121, 0.7796, 0.1266], ["O", 0.4582, 0.0534, 0.3501], ["Ti", 0.3365, 0.349, 0.8401], ["Zr", 0.865, 0.5788, 0.863], ["O", 0.3836, 0.7045, 0.1035], ["O", 0.9191, 0.0614, 0.8709], ["O", 0.2701, 0.4457, 0.1], ["O", 0.1495, 0.1207, 0.8036], ["O", 0.4346, 0.0368, 0.0161], ["O", 0.3649, 0.4021, 0.6844], ["Zr", 0.564, 0.1571, 0.0365], ["O", 0.07, 0.4522, 0.3928], ["O", 0.4997, 0.2548, 0.1858], ["Ti", 0.778, 0.3722, 0.6812], ["O", 0.7804, 0.1917, 0.3947], ["Zr", 0.5377, 0.103, 0.7006], ["O", 0.0472, 0.564, 0.1526], ["O", 0.9395, 0.2662, 0.7154], ["O", 0.7507, 0.9003, 0.7935], ["O", 0.4941, 0.5656, 0.5034], ["O", 0.7522, 0.9343, 0.3227], ["Ti", 0.4157, 0.8968, 0.336], ["Ti", 0.7371, 0.3459, 0.3772], ["Zr", 0.9293, 0.4409, 0.1049], ["Ti", 0.7746, 0.0051, 0.9207], ["O", 0.9569, 0.9232, 0.1546], ["Ti", 0.4861, 0.4027, 0.5748], ["O", 0.6815, 0.6225, 0.8406], ["O", 0.2446, 0.6098, 0.2956], ["O", 0.481, 0.7214, 0.6835], ["O", 0.1008, 0.6988, 0.4741], ["O", 0.8341, 0.5894, 0.0433], ["Ti", 0.7618, 0.1153, 0.5403], ["O", 0.0453, 0.3066, 0.1288], ["Zr", 0.4266, 0.2237, 0.3666], ["O", 0.7533, 0.4062, 0.8561], ["O", 0.4607, 0.2313, 0.5681]]}, "run_times": ["r²SCAN and HSE06 on the channel's crystal in our DFT code (4 atoms): 11 s on 16 vCPUs (Intel Xeon).", "melt, quench and vibrations of the glass with PET-MAD, 6 runs (105 atoms): 2,243 to 2,755 s each on 4 vCPUs (AMD EPYC).", "r²SCAN relaxation of the glass in our DFT code, 6 runs (105 atoms): 144 to 437 s each on 16 vCPUs (AMD EPYC, Intel Xeon).", "levels of the glass in our DFT code, once with HSE06 and twice with dielectric-dependent PBE0, 6 runs (105 atoms): 324 to 544 s each on 16 vCPUs (AMD EPYC, Intel Xeon).", "melt and quench of the insulator on the channel with PET-MAD, 10 runs (282 atoms): 797 to 4,370 s each on 16 vCPUs (AMD EPYC, Intel Xeon).", "r²SCAN relaxation of the stack in our DFT code, 10 runs (372 atoms): 378 to 1,005 s each on 16 vCPUs (AMD EPYC, Intel Xeon)."]}